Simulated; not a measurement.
{"formula": "HfTiO4", "space_group": "P-1", "property": "point defect", "of": {"defect": "Hf on Ti's site"}, "method": {"name": "DD-RSH-CAM supercell at one k-point, with the atoms relaxed from where r²SCAN left them after a search in PBEsol, and corrected for its size, with r²SCAN's changes of energy in a larger supercell of 192 atoms", "program": "VASP 6.6.1, with our DFT code for the band gap and the permittivities, and pydefect 0.10.1 for the correction", "known_error": "This sort of defect wasn't checked systematically, but donors' levels deeper than 0.1 eV were 0.4 eV from measured ones on average, and anion vacancies' 0.2 eV; those tests had no larger supercell and no relaxation in the hybrid."}, "notes": ["Charges from +2 to −2 were calculated, in a supercell of 96 atoms whose images lie 10.7 Å apart. There, at one mean-value k-point, away from Γ, VASP relaxed 37 defect structures with PBEsol, and then, with r²SCAN, the best at each charge that the defect held. A relaxation stops, often at its first step in the second functional, once it is predicted to gain under 4 meV more in the first or 8 meV in the second, and that gain is counted. One that runs out of steps may have up to 50 meV left. The size correction (after Kumagai and Oba) uses a static permittivity of 18 to 30 by axis.", "Where Hf has a partly filled d or f shell, its levels are less sure, since its starting structures and spins come from semilocal functionals, and a hybrid too can misplace such a shell.", "An electron that might trap itself beside it wasn't sought. This Hf has no valence electron left to give once the defect's charge is 0, so at +2 the further holes are on the host's atoms. Only the nearest neighbours are listed, so longer bonds may be left out.", "The remaining notes are on the crystal's structure and ground state.", "In a wide-gap oxide of Ti, V, Nb, Ta, Mo or W, the gap in r²SCAN is typically 0 to 15% below the measured edge of absorption, by our tests."], "caution": "Some of these results are doubtful; see the notes after them.", "values": {"host_band_gap_eV": 6.06, "stable_charges": null, "transition_levels": [{"charges": "+2/+1", "above_valence_band_eV": null, "below_conduction_band_eV": null}, {"charges": "+1/0", "above_valence_band_eV": null, "below_conduction_band_eV": null}]}, "structure": {"cell": {"a": 4.88, "b": 5.021, "c": 5.354, "alpha": 94.65, "beta": 92.22, "gamma": 94.22}, "sites": [["Hf", "2i", 0.0248, 0.2801, 0.2184], ["Ti", "2i", 0.473, 0.2427, 0.6911], ["O", "2i", 0.218, 0.0831, 0.8826], ["O", "2i", 0.2474, 0.5915, 0.0779], ["O", "2i", 0.2557, 0.524, 0.5628], ["O", "2i", 0.291, 0.0434, 0.3849]], "relaxed_in": "r²SCAN", "starting_structure": "an ordered model of a disordered alloy, made by putting other elements into a structure from the Materials Project or the Crystallography Open Database and relaxing it with the learned potential PET-OMat"}, "ground_state": {"method": "r²SCAN", "program": "our DFT code", "energy_above_hull_meV_per_atom": 16, "magnetic_order": "none"}, "notes_on_the_results": {"notes": ["VASP then relaxed the perfect cell and three of the defect's structures in DD-RSH-CAM, on the same lattice. The perfect cell's atoms moved by up to 0.05 Å, which gained 0.22 eV, and the defect's structures were given the same moves beforehand. The valence-band top is the perfect cell's highest level, moved by r²SCAN's step from its k-point to the true top. The gap of 6.06 eV is DD-RSH-CAM's by our DFT code on r²SCAN's structure, plus the 0.07 eV by which relaxing widened it at the cell's k-point. These values leave out spin–orbit coupling, which hardly changes the ground state's gap. DD-RSH-CAM's share of exact exchange falls from 100% at short range to 19% at long range, which is the inverse of the crystal's electronic permittivity, and is half way between at 0.3 Å. Where a band edge is made of d levels whose shell isn't full, DD-RSH-CAM's gap can be far too wide: by 1 to 3 eV in the monoxides from MnO to NiO (Liu et al., 2020, J. Phys.: Condens. Matter 32, 015502). In our tests it is 0.7 eV too wide in TiO₂, whose shell is empty, and in LiCoO₂, whose cobalt has no moment, it is 6.5 eV where HSE06 gives 4.2.", "The study in r²SCAN has these doubts. A hole traps itself beside it by 0.51 eV, and in the perfect crystal by 0.48 eV, so the defect hardly binds it, and the energy and levels at a charge of +1 aren't counted. Whether a charge more positive than 0 is stable isn't known, since that turns on an energy that this method can't give. The hybrid started only from its structures, so a level beside a charge of +1 isn't settled here either.", "With r²SCAN, VASP also relaxed the states that are stable or nearly so in a larger supercell, of 192 atoms whose images lie 13.5 Å apart, and corrected them likewise. That changed their energies by −0.04 eV at +2, 0.00 eV at +1 and −0.01 eV at 0. DD-RSH-CAM wasn't run in that cell, and its energies at those charges are given the same changes.", "As the Fermi level rises through the gap, the defect's charge seems to go from +2 to +1, then 0. (+2/+1) isn't settled, and came out 0.96 eV above the valence-band top and 5.10 eV below the conduction-band bottom. (+1/0) isn't settled, and came out 1.32 eV above the valence-band top and 4.73 eV below the conduction-band bottom. No negative state was found to be stable in the gap.", "Counting from the valence-band top, the study from r²SCAN's energies, in HSE06's gap of 4.9 eV, has (+2/+1) at 0.34 eV; (+1/0) at 0.51 eV. That puts (+2/+1) 4.58 eV and (+1/0) 4.41 eV below HSE06's conduction-band bottom. That study's energy at a charge of +1 isn't plain r²SCAN's, whose self-interaction tends to spread a carrier. The trapped hole's energy is taken from its orbital, as calculated in the same structure without that carrier. Not all of that study's levels are settled.", "At a charge of 0, it has 6 O at 1.96 to 2.27 Å, where Ti had 6 O at 1.81 to 2.28 Å. At a charge of +1, with one unpaired electron and 79% of the atoms' spin on one O, it has 6 O at 1.97 to 2.26 Å, where Ti had 6 O at 1.81 to 2.28 Å. At a charge of +2, it has 6 O at 1.92 to 2.26 Å, where Ti had 5 O at 1.81 to 1.97 Å, and lies 0.4 Å off the site, and one O atom has moved 1.0 Å off its site, and two O have formed a bond of 1.45 Å.", "The defect's own relaxation in DD-RSH-CAM gained 0.08 eV at +2, 0.07 eV at +1 and 0.01 eV at 0. With self-interaction taken out, the study in r²SCAN traps a hole 0.51 eV from the valence-band top, at a charge of +1. Methods can differ by half an eV or more on such a carrier, even on one structure.", "The following capture's numbers are only for information, and aren't settled, since its level isn't. At a charge of +1 the defect can capture an electron from the conduction-band bottom, which frees 4.73 eV. The atoms then move, by 3.3 amu^½ Å in mass-weighted distance, and give 1.48 eV to phonons, so the emission peaks at 3.25 eV. Of that relaxation, 0.25 eV is the correction for the cell's size, mostly for the ions' polarisation beyond it. The motion and its forces are only those within the cell. By the forces that set off that motion, the phonons' mean energy is 52 meV, and so the Huang–Rhys factor is 29. That makes the band 0.65 eV wide at half its height in the cold, and 0.75 eV at 300 K. The two states' parabolas cross 1.8 eV up, which is the classical barrier to capture without light. Any error in DD-RSH-CAM's gap passes into these energies."]}, "run_times": {"this_property": ["Our DFT code, r²SCAN DFPT permittivity and Born charges with their ground state (12 atoms, 80 k-points, further k-points of its own for the field's response): 7 s on 16 vCPUs (AMD EPYC).", "Our DFT code, RPA@r²SCAN dielectric matrix at one q-point with its ground state (12 atoms, 6 k-points, 1,169 empty bands, 150 eV screening cutoff): 23 s on 16 vCPUs (AMD EPYC).", "Our DFT code, DD-RSH-CAM single point (12 atoms, 48 k-points): 46 s on 16 vCPUs (AMD EPYC).", "Our DFT code, DD-RSH-CAM's screened stand-in single point with band energies (12 atoms, 48 k-points, bands at 8 k-points): 97 s on 16 vCPUs (AMD EPYC).", "Our DFT code, r²SCAN single point (12 atoms, 80 k-points): 9 s on 4 vCPUs (Intel Xeon 6975P-C).", "Our DFT code, HSE06 single point with band energies (12 atoms, 48 k-points, bands at 8 k-points): 93 s on 16 vCPUs (AMD EPYC).", "Our DFT code, r²SCAN single point with band energies (12 atoms, 160 k-points, bands at 4 k-points): 17 s on 4 vCPUs (Intel Xeon 6975P-C).", "Our DFT code, r²SCAN DFPT Γ-point phonons, permittivity and Born charges with their ground state (12 atoms, 80 k-points, further k-points of its own for the field's response): 1.7 min on 4 vCPUs (Intel Xeon Platinum 8488C).", "pydefect, finite-size charge corrections, 46 runs: 2 to 4 s each on 4 vCPUs, summing to 1.8 min.", "Its runs, timed or not, include those on the perfect crystal, and the semilocal search for the defect's structures."]}}